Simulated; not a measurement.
{"formula": "SrCaPCl", "space_group": "P3m1", "property": "band gap", "method": {"name": "HSE06, without phonons or spin–orbit coupling, but for the values that name the coupling", "program": "dft", "known_error": "In our tests on 150 semiconductors to which it gave 1 to 4 eV, HSE06 missed the measured gap by 0.3 eV on average, and was up to about 1 eV too narrow in ionic ones."}, "values": {"band_gap_eV": 2.74, "gap_type": "indirect", "valence_top_at": "A", "conduction_bottom_at": "M", "least_direct_gap_eV": 2.79, "least_direct_gap_at": "Γ", "band_gap_with_spin_orbit_eV": 2.72}, "structure": {"cell": {"a": 4.386, "c": 7.389}, "sites": [["Sr", "1a", 0, 0, 0], ["Ca", "1b", "1/3", "2/3", 0.3949], ["P", "1c", "2/3", "1/3", 0.229], ["Cl", "1b", "1/3", "2/3", 0.7675]], "relaxed_in": "r²SCAN+rVV10", "starting_structure": "a calculated one from the Alexandria database"}, "ground_state": {"method": "r²SCAN+rVV10", "program": "dft", "energy_above_hull_meV_per_atom": 49, "band_gap_eV": 2.24, "magnetic_order": "none"}, "notes_on_the_results": {"notes": ["The gap with spin–orbit coupling is HSE06's, less the 0.02 eV that the coupling takes from the gap in r²SCAN on this structure."]}, "run_times": {"this_property": ["HSE06 single point with band energies (4 atoms, 81 k-points, bands at 4 k-points): 11 s on 16 vCPUs (AMD EPYC).", "r²SCAN single point, 2 runs (4 atoms): 3 s (81 k-points) and 4 s (375 k-points) on 4 vCPUs (AMD EPYC).", "r²SCAN single point with band energies, 3 runs (4 atoms, 81 k-points): from 5 s (bands at 70 k-points) to 6 s (bands at 32 k-points) on 4 vCPUs, summing to 16 s.", "r²SCAN+SOC single point with band energies (4 atoms, 81 k-points, with a search for the band edges over many further k-points): 4 s on 16 vCPUs (AMD EPYC).", "Together these used 5.5 vCPU-minutes.", "Of these, the runs added for a study of the band edges with spin–orbit coupling (methods run: r²SCAN, r²SCAN+SOC) used 2.6 vCPU-minutes.", "A calculation may also rest on runs that weren't added for it."]}}